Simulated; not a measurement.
{"formula": "Cs3Ac3ThSe8", "space_group": "R-3m", "property": "orbital make-up of the electronic states", "method": {"name": "r²SCAN+rVV10, with Löwdin's projections of the states", "program": "our DFT code", "known_error": "In our tests on 61 crystals, our DFT code and VASP agreed within 0.05 eV on a centre and 1 point on a share nine times in ten, but another choice of orbitals often changes a share by 10 to 60% of itself, and typically moves a centre by 0.1 eV, or by 0.3 for an early metal's d and 0.7 for a metal's p."}, "notes": ["Our DFT code projects the states on free atoms' orbitals, made orthogonal by Löwdin's method, and our own script averages over energy, so counts and shares are approximate.", "A shell's centre is the mean energy of the middle 80% of its filled states, over all its element's atoms, and its marks are the means around their 10% and 90% points. Its count includes its share of the bonds, so a formally empty shell has one too.", "Energies are from the valence-band top, and states are counted down to −12 eV, or −17 for Cs 5p, Ac 6d, Th 6d and Se 4p. A shell may have gaps between its marks, so its centre is a mean and needn't be a level. Weight in a distant band can pull a mark far out, and the centre too.", "The shares of the highest filled and the lowest empty state are means over any states that are degenerate with them. Those within 0.3 eV can differ, since a flatter band nearby can outweigh that state.", "In reality the 5f states of Th are much changed by spin–orbit coupling and by correlation, which are left out, so their figures are only a rough guide.", "The rest of the states lies in shells that aren't named, such as most elements' outer s, or in no orbital, as between the atoms. Most metals' empty p shells aren't projected on, so their neighbours' counts and shares take in part of that weight.", "The empty d shell of Cs isn't projected on, so the other atoms' shares take in part of that weight.", "The d shells of Ac and Th are wide enough to take in part of the neighbours' states, so their weight in the filled states can be too high.", "The f shell of Ac is empty in the free atom, so its count is mixed in from other states, and its weight in the filled states depends much on the projection.", "The f shell of Th is empty in the free atom, so its count is mixed in from other states, and its weight in the filled states depends much on the projection.", "These states are calculated without spin–orbit coupling, which would split Cs 5p, Se 4p, Th 5f and Th 6d.", "The remaining notes are on the crystal's structure and ground state.", "The gap in r²SCAN+rVV10 is typically 20 to 30% too narrow, by our tests."], "structure": {"cell": {"a": 9.047, "c": 25.312}, "sites": [["Cs", "9d", 0.5, 0, 0.5], ["Ac", "9e", 0.5, 0, 0], ["Th", "3a", 0, 0, 0], ["Se", "6c", 0, 0, 0.2673], ["Se", "18h", 0.1574, 0.8426, 0.063]], "relaxed_in": "r²SCAN+rVV10", "starting_structure": "a calculated one from the Alexandria database"}, "values": {"filled_shells": {"Cs 5p": {"electrons_per_atom": 6.0, "centre_eV": -7.58, "lower_mark_eV": -7.8, "upper_mark_eV": -7.5}, "Ac 6d": {"electrons_per_atom": 1.7, "centre_eV": null, "lower_mark_eV": null, "upper_mark_eV": -0.6}, "Ac 5f": {"electrons_per_atom": 0.4, "centre_eV": -1.77, "lower_mark_eV": -10.5, "upper_mark_eV": -0.2}, "Th 6d": {"electrons_per_atom": 2.2, "centre_eV": null, "lower_mark_eV": null, "upper_mark_eV": -0.9}, "Th 5f": {"electrons_per_atom": 0.6, "centre_eV": -0.47, "lower_mark_eV": -3.0, "upper_mark_eV": -0.1}, "Se 4p": {"electrons_per_atom": 4.8, "centre_eV": -0.93, "lower_mark_eV": -1.9, "upper_mark_eV": -0.2}}, "shares_within_0.3_eV_of_the_valence_band_top_percent": {"Se 4p": 87, "Ac 5f": 4, "Th 5f": 3, "Ac 6d": 2, "the rest": 3}, "shares_within_0.3_eV_of_the_conduction_band_bottom_percent": {"Ac 6d": 47, "Th 6d": 21, "Se 4p": 9, "Th 5f": 2, "Ac 5f": 1, "the rest": 19}, "shares_of_the_highest_filled_state_percent": {"Se 4p": 90, "Ac 5f": 6, "the rest": 3}, "shares_of_the_lowest_empty_state_percent": {"Ac 6d": 47, "Th 6d": 23, "Se 4p": 9, "the rest": 21}}, "ground_state": {"method": "r²SCAN+rVV10", "program": "our DFT code", "energy_above_hull_meV_per_atom": 33, "magnetic_order": "none"}, "notes_on_the_results": {"notes": ["Part of Ac 6d lies far down, among the s bands, which pull its lower mark down to −11.0 eV, and can pull its centre too, which comes out at −2.53 eV, so neither is given as a value.", "Part of Th 6d lies far down, among the s bands, which pull its lower mark down to −10.8 eV, and can pull its centre too, which comes out at −2.38 eV, so neither is given as a value.", "The highest energy at which Cs 5p holds most of the states is −7.44 eV, and the next band begins 5.05 eV above that."]}, "run_times": {"this_property": ["Our DFT code, r²SCAN+rVV10 single point with density of states (15 atoms, 4×4×4 k-mesh, 8×8×8 k-mesh for the density of states): 80 s on 16 vCPUs (Intel Xeon)."]}}